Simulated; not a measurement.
{"formula": "Na2ZrSnSe4", "space_group": "P2/m", "property": "Mössbauer parameters", "of": {"nucleus": "119Sn"}, "method": {"name": "r²SCAN+rVV10", "program": "dft", "known_error": "In our tests its isomer shifts missed 27 measured ones by 0.12 mm/s on average, and its splittings were typically a quarter off, and too large for tin(II)."}, "notes": ["The parameters are for atoms at rest. Velocities are for the γ ray of 23.87 keV. The splitting has the sign of eQVzz, for the excited level's tabulated quadrupole moment Q of −132 mb (Stone, IAEA, INDC(NDS)-0833, 2021).", "The isomer shift is against CaSnO₃ or SnO₂, from the density at the nucleus by a straight line that is fitted to the measured shifts of 27 sites. How well it ranks similar crystals hasn't been tested.", "Spin–orbit coupling is left out, which can move the gradients at and beside Sn. In our tests it moved some heavy elements' by next to nothing, and Bi's in Bi₂Se₃ by over half."], "caution": "The crystal's structure or ground state is in some doubt; see the notes after the results.", "structure": {"cell": {"a": 7.119, "b": 4.013, "c": 7.214, "beta": 108.25}, "sites": [["Na", "1a", 0, 0, 0], ["Na", "1f", 0, 0.5, 0.5], ["Zr", "1e", 0.5, 0.5, 0], ["Sn", "1g", 0.5, 0, 0.5], ["Se", "2m", 0.2768, 0, 0.7745], ["Se", "2n", 0.2699, 0.5, 0.2327]], "relaxed_in": "r²SCAN+rVV10", "starting_structure": "a calculated one from the Alexandria database"}, "values": {"sites": {"Sn": {"isomer_shift_mm_per_s": 3.66, "quadrupole_splitting_mm_per_s": -0.16, "Vzz_1e21_V_per_m2": 1.96, "asymmetry": 0.0, "Vzz_axis": "towards a neighbouring Se"}}}, "ground_state": {"method": "r²SCAN+rVV10", "program": "dft", "energy_above_hull_meV_per_atom": 32, "magnetic_order": "none"}, "notes_on_the_results": {"notes": ["By Löwdin's projections, Sn's valence shell holds 1.85 s and 1.75 p electrons, of which the p orbital along the axis of Vzz holds 0.57 electrons, and the two across it 0.59 each on average. These counts move charge from anions to cations, so they compare only between sites with like neighbours, and to about 0.03 electron. In our tests an imbalance of under 0.2 electron followed the gradient poorly. In a few test crystals an s electron was worth about +3.6 mm/s of shift, and a p electron −0.4.", "The remaining notes are on the crystal's structure and ground state.", "The ground state's bands, in r²SCAN+rVV10, touch or overlap only slightly, and that functional can close a real gap."]}, "run_times": {"this_property": ["r²SCAN+rVV10 single point with electric field gradients, 2 runs (8 atoms): 23 s (972 k-points) and 51 s (1,920 k-points) on 16 vCPUs (Intel Xeon).", "r²SCAN+rVV10 single point (8 atoms, 420 k-points): 28 s on 16 vCPUs (Intel Xeon).", "Together these used 27 vCPU-minutes."]}}